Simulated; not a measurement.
{"material": "amorphous Y₂O₃", "defect": "Al in place of Y", "method": "These results are calculated by density functional theory, in the hybrid HSE06 unless a key names another functional. The film is modelled by 6 periodic cells, with no surface, which were chosen from 12 for a low energy and a wide gap. First the learned potential PET-MAD-S 1.6 quenched them from the melt at about 600 K/ps, with springs to keep hot anions from pairing. r²SCAN then aged each by keeping whichever of over 100 local disturbances lowered it, and r²SCAN+rVV10 relaxed it to zero stress. Plain r²SCAN then relaxed its atoms once more. Each site is a random Y atom of a cell. The film only relaxes about the defect, and isn't melted or annealed with it, so an impurity that was there during growth may be bonded otherwise. Our plane-wave PAW DFT code relaxed each charge at fixed volume and spin, first in r²SCAN (500 eV) from distorted starts and from the neighbouring charges' structures, and then in HSE06 (450 eV) from the best of those, at the k-point (¼, ¼, ¼), with Γ too for the band edges. Spin–orbit coupling and zero-point motion are left out. Charged cells have Kumagai and Oba's correction, and vertical levels that of Gake et al., both in our own code, with the film's dielectric constants from perturbation theory in r²SCAN, at Γ in one to three of its cells.", "known_error": "In our tests, mostly on vacancies, H and main-group guests in oxides and nitrides, a site's thermodynamic level in HSE06 moved by 0.05 eV in VASP at the same structures (root mean square), by 0.2 in a cell four times as large, and by 0.2 with 60% more starts, which moved a mean of six sites by 0.1. Most hardly moved, and a few by 1 eV or more. Those starts moved HSE06's vertical levels by 0.4 eV, and formation energies in both HSE06 and r²SCAN by 0.2, apart from two sites in Si₃N₄. Where we compared them, HSE06's gaps of such cells lay from about 1.5 eV under measured ones (SiO₂ and AlN) to about 1 over (Nb₂O₅), so whether a level near an edge is in a real film's gap isn't settled.", "check_against_measurements": "In HSE06, eleven vertical levels in amorphous oxides were 0.9 eV from measured absorption, photoemission and detrapping energies (root mean square), which misses our bar of 0.6, though an absorption also has the attraction that these leave out. The error in a change was 1.2 eV, against 2.1 for predicting none. HSE06's thermodynamic levels in two silicate glasses failed against redox potentials in melts: under 80% of pairs were in order, and changes were worse than predicting none. A melt compensates each charge and these cells don't, and the errors follow the defect's charge, by about 1 eV for each unit.", "definitions": "A level is the Fermi level at which two relaxed charges are equal in energy, whatever barrier lies between them. A vertical level keeps the atoms of its first charge, and has no attraction between electron and hole. Each method's edges are its own highest filled and lowest empty levels of the same cell with nothing added. They can be tail states, and they and the film's own traps can lie on the miscoordinated atoms that a fast quench leaves. U is the level at which a charge gains an electron less that at which it loses one. It is given only at sites where every carrier is on or beside the defect, and the spin on the Al changes in both steps with no bond between anions made or broken, so its mean needn't be the difference of the mean levels. A carrier counts as spread if under about half of it lies in a sphere of 15 atoms' volume. So small a cell can't hold a shallow, hydrogen-like state. A state with no unpaired electron is spin-restricted. Each method has its own state of each charge, which is the lowest that it found, except that one with a spread carrier has to be 0.7 eV lower to count, and one with a carrier trapped elsewhere 0.5 eV. Charges that weren't tried can be lower, as the film itself can trap further carriers. A bond is any contact within 0.45 Å of the covalent radii's sum that no third atom bridges at over 80°. Formation energies have the Fermi level at the method's own valence edge, and exchange atoms with fcc Al and hcp Y. They leave out what the glass itself gained, where undoing the defect shows a gain. If the Al held all the change, its formal valence would be the charge plus 3. An atom's spin or share is that in its Voronoi cell.", "charges_tried": ["+1", "0", "−1"], "site": "4 of 6", "place_angstrom": [10.04, 7.06, 0.66], "bonds_of_the_Y_that_was_there_in_r2scan": "O at 2.08, O at 2.14, O at 2.20, O at 2.24, O at 2.38 Å", "the_host_cells_atoms_by_number_of_bonds_in_r2scan": {"O": {"3": 7, "4": 48, "5": 8}, "Y": {"5": 6, "6": 29, "7": 7}}, "structure_before_relaxing_made_from_the_r2scan_host": {"lattice_angstrom": [[11.594, -0.158, -0.03], [-0.158, 11.712, -0.091], [-0.03, -0.091, 11.628]], "positions_angstrom": {"O1": [4.39, 6.68, 3.9], "O2": [10.88, 5.79, 2.07], "O3": [1.93, 5.05, 7.48], "O4": [9.68, 0.1, 11.37], "O5": [0.72, 8.98, 9.62], "O6": [5.37, 1.79, 9.56], "O7": [0.29, 10.9, 3.52], "O8": [0.18, 8.76, 1.19], "O9": [7.73, 2.77, 11.01], "O10": [10.01, 2.57, 5.03], "O11": [1.14, 5.57, 4.32], "O12": [6.66, 1.87, 1.87], "O13": [0.48, 2.6, 2.66], "O14": [7.68, 0.02, 6.76], "O15": [8.54, 6.79, 9.41], "O16": [3.58, 3.66, 2.06], "O17": [2.38, 5.71, 10.26], "O18": [1.54, 11.53, 9.18], "O19": [6.56, 8.72, 9.88], "O20": [8.72, 8.84, 0.97], "O21": [1.76, 1.7, 5.58], "O22": [1.97, 10.77, 6.44], "O23": [4.76, 10.24, 6.23], "O24": [10.82, 11.15, 5.95], "O25": [6.28, 10.77, 0.53], "O26": [9.21, 3.2, 2.23], "O27": [9.63, 9.56, 9.36], "O28": [0.84, 0.33, 0.73], "O29": [6.23, 0.5, 4.26], "O30": [7.48, 0.05, 9.66], "O31": [5.68, 4.64, 11.5], "O32": [7.42, 6.74, 3.65], "O33": [5.56, 7.8, 0.81], "O34": [5.82, 6.02, 9.13], "O35": [4.19, 10.88, 9.27], "O36": [10.77, 8.25, 3.87], "O37": [3.43, 8.11, 9.63], "O38": [5.31, 9.52, 3.33], "O39": [3.22, 0.29, 3.03], "O40": [2.27, 8.83, 3.68], "O41": [8.28, 9.53, 3.79], "O42": [7.39, 3.72, 4.83], "O43": [11.19, 6.35, 10.61], "O44": [7.76, 6.03, 6.47], "O45": [10.81, 8.04, 6.69], "O46": [4.17, 4.03, 8.59], "O47": [10.67, 3.0, 10.52], "O48": [2.32, 2.97, 11.19], "O49": [10.62, 0.36, 8.65], "O50": [9.75, 0.49, 2.88], "O51": [7.94, 8.93, 6.53], "O52": [10.19, 5.5, 5.2], "O53": [8.29, 3.45, 8.44], "O54": [8.42, 5.64, 0.22], "O55": [2.51, 6.45, 1.53], "O56": [10.79, 5.18, 8.13], "O57": [5.07, 7.06, 6.66], "O58": [4.27, 4.22, 5.29], "O59": [1.73, 2.42, 8.47], "O60": [4.15, 0.89, 0.37], "O61": [2.11, 7.94, 6.68], "O62": [3.02, 9.3, 0.65], "O63": [4.23, 1.31, 7.05], "Y64": [3.68, 6.21, 8.37], "Y65": [5.33, 0.02, 2.38], "Y66": [9.11, 1.6, 9.6], "Y67": [3.55, 0.23, 5.35], "Y68": [3.92, 8.02, 2.21], "Y69": [0.77, 7.26, 2.89], "Y70": [1.0, 4.16, 9.49], "Y71": [9.22, 10.59, 7.34], "Y72": [4.72, 9.48, 10.86], "Y73": [3.13, 3.23, 6.86], "Y74": [3.54, 4.79, 0.21], "Y75": [6.14, 3.82, 9.36], "Y76": [6.92, 7.51, 7.88], "Y77": [3.85, 8.34, 5.41], "Y78": [7.03, 8.42, 2.4], "Y79": [6.1, 5.54, 5.08], "Y80": [0.47, 6.19, 6.41], "Y81": [2.49, 9.68, 8.36], "Y82": [11.37, 10.82, 10.29], "Y83": [10.52, 1.73, 1.11], "Y84": [9.99, 10.01, 2.58], "Y85": [6.73, 6.69, 10.93], "Y86": [9.45, 4.77, 9.9], "Y87": [1.67, 7.62, 11.09], "Y88": [0.85, 0.73, 7.45], "Y89": [3.23, 1.34, 9.87], "Y90": [11.47, 1.03, 4.34], "Y91": [8.06, 10.09, 10.83], "Y92": [10.78, 4.19, 3.5], "Y93": [8.01, 1.88, 3.8], "Y94": [0.48, 9.55, 5.36], "Y95": [1.67, 10.49, 1.93], "Y96": [2.44, 1.93, 1.51], "Y97": [6.29, 1.05, 11.37], "Y98": [8.94, 4.13, 6.38], "Y99": [6.71, 10.37, 5.14], "Y100": [7.39, 3.91, 1.21], "Y101": [3.11, 4.91, 3.69], "Y102": [10.52, 7.62, 8.84], "Y103": [9.03, 7.47, 5.1], "Y104": [5.82, 0.15, 8.03], "Al105": [10.04, 7.06, 0.66]}}, "gap_in_hse06_ev": 5.15, "gap_in_r2scan_ev": 4.18, "levels": [{"charges": "+1/0", "above_valence_edge_in_hse06_ev": 0.91, "below_conduction_edge_in_hse06_ev": 4.24, "above_valence_edge_in_r2scan_ev": 0.28, "notes_on_hse06": ["Here a carrier lies mainly on the film's atoms beyond the defect's first neighbours at charge +1, in a trap that the film has anyway or that the defect made."]}, {"charges": "0/−1", "above_valence_edge_in_hse06_ev": 4.7, "below_conduction_edge_in_hse06_ev": 0.45, "above_valence_edge_in_r2scan_ev": 3.93, "notes_on_hse06": ["Here a carrier lies mainly on the film's atoms beyond the defect's first neighbours at charge −1, in a trap that the film has anyway or that the defect made."]}], "states_in_hse06": [{"charge": "+1", "unpaired_electrons": 1, "carriers": "some trapped elsewhere in the film", "lowest_of_the_charges_tried_at_fermi_levels": "below 0.91 eV", "formation_energy_in_r2scan_ev": 0.45, "correction_included_in_hse06_ev": -0.05, "bonds_of_the_added_Al": "O at 1.76, O at 1.78, O at 1.81, O at 1.85 Å", "atoms_with_most_spin": [{"atom": "O46", "spin": 0.65, "from_the_added_atom_angstrom": 7.1, "bonds": "Y at 2.18, Y at 2.28, Y at 2.34 Å"}, {"atom": "O34", "spin": 0.31, "from_the_added_atom_angstrom": 5.3, "bonds": "Y at 2.21, Y at 2.30, Y at 2.30, Y at 2.34 Å"}], "other_minima": [{"uncorrected_energy_over_this_in_hse06_ev": 0.59, "unpaired_electrons": 1}, {"uncorrected_energy_over_this_in_hse06_ev": 0.88, "unpaired_electrons": 1, "carriers": "on or beside the defect"}], "unpaired_electrons_tried_in_either_method": [1], "starts": {"HSE06": 3, "r²SCAN": 9}, "largest_force_ev_per_angstrom": 0.029, "relaxed_positions_of_atoms_that_moved_over_0.15_angstrom": {"O2": [10.51, 6.09, 2.11], "O8": [0.22, 9.04, 1.28], "O11": [1.01, 5.69, 4.25], "O15": [8.42, 6.63, 9.3], "O16": [3.57, 3.82, 2.04], "O20": [8.82, 8.44, 0.89], "O28": [0.92, 0.45, 0.73], "O29": [6.45, 0.43, 4.15], "O34": [5.67, 5.96, 9.08], "O43": [10.85, 6.61, 10.98], "O46": [4.37, 4.27, 8.49], "O56": [11.01, 5.36, 8.42], "O59": [1.95, 2.37, 8.5], "O61": [2.22, 7.85, 6.84], "O63": [4.41, 1.37, 6.85], "Y64": [3.51, 6.37, 8.29], "Y69": [0.63, 7.39, 2.8], "Y75": [6.29, 3.76, 9.4], "Y87": [1.56, 7.67, 11.18], "Y89": [3.21, 1.22, 10.03], "Y98": [8.8, 4.07, 6.29], "Y101": [2.99, 5.03, 3.66], "Al105": [9.76, 6.86, 0.73]}}, {"charge": "0", "unpaired_electrons": 0, "lowest_of_the_charges_tried_at_fermi_levels": "above 0.91 eV and below 4.70 eV", "formation_energy_in_r2scan_ev": 0.72, "bonds_of_the_added_Al": "O at 1.76, O at 1.77, O at 1.80, O at 1.85 Å", "unpaired_electrons_tried_in_either_method": [0], "starts": {"HSE06": 1, "r²SCAN": 9}, "largest_force_ev_per_angstrom": 0.018, "relaxed_positions_of_atoms_that_moved_over_0.15_angstrom": {"O2": [10.53, 6.07, 2.11], "O8": [0.23, 9.02, 1.3], "O11": [1.02, 5.67, 4.24], "O15": [8.48, 6.69, 9.31], "O20": [8.84, 8.42, 0.89], "O29": [6.45, 0.43, 4.14], "O43": [10.88, 6.61, 10.98], "O56": [11.0, 5.36, 8.41], "O63": [4.36, 1.31, 6.89], "Y69": [0.65, 7.37, 2.8], "Y98": [8.8, 4.07, 6.3], "Al105": [9.79, 6.84, 0.72]}}, {"charge": "−1", "unpaired_electrons": 1, "carriers": "some trapped elsewhere in the film", "lowest_of_the_charges_tried_at_fermi_levels": "above 4.70 eV", "formation_energy_in_r2scan_ev": 4.65, "correction_included_in_hse06_ev": 0.22, "bonds_of_the_added_Al": "O at 1.75, O at 1.77, O at 1.80, O at 1.82 Å", "atoms_with_most_spin": [{"atom": "Y66", "spin": 0.2, "from_the_added_atom_angstrom": 5.8, "bonds": "O at 2.17, O at 2.23, O at 2.27, O at 2.30, O at 2.31 Å"}, {"atom": "Y88", "spin": 0.14, "from_the_added_atom_angstrom": 7.8, "bonds": "O at 2.16, O at 2.22, O at 2.23, O at 2.32, O at 2.34, O at 2.38 Å"}, {"atom": "Y98", "spin": 0.11, "from_the_added_atom_angstrom": 6.3, "bonds": "O at 2.19, O at 2.19, O at 2.25, O at 2.26, O at 2.28 Å"}], "other_minima": [{"uncorrected_energy_over_this_in_hse06_ev": 1.12, "unpaired_electrons": 1, "carriers": "on or beside the defect"}], "unpaired_electrons_tried_in_either_method": [1], "starts": {"HSE06": 2, "r²SCAN": 11}, "largest_force_ev_per_angstrom": 0.017, "relaxed_positions_of_atoms_that_moved_over_0.15_angstrom": {"O2": [10.53, 6.08, 2.08], "O4": [9.87, -0.53, 12.0], "O8": [0.26, 9.05, 1.24], "O10": [9.94, 2.7, 4.83], "O11": [1.03, 5.7, 4.21], "O16": [3.54, 3.82, 2.05], "O20": [8.75, 8.32, 0.85], "O26": [9.26, 3.2, 2.09], "O28": [0.99, 0.47, 0.74], "O29": [6.47, 0.45, 4.12], "O30": [7.68, 0.06, 9.7], "O41": [8.28, 9.55, 3.63], "O43": [10.88, 6.6, 10.97], "O46": [4.27, 4.13, 8.38], "O49": [10.64, 0.24, 8.92], "O53": [8.23, 3.62, 8.42], "O56": [11.01, 5.41, 8.39], "O59": [1.96, 2.31, 8.52], "O61": [2.24, 7.8, 6.84], "O63": [4.41, 1.31, 6.8], "Y66": [9.17, 1.78, 9.34], "Y69": [0.6, 7.42, 2.79], "Y70": [1.05, 4.05, 9.38], "Y82": [11.39, 10.67, 10.45], "Y83": [10.59, 1.58, 1.21], "Y84": [10.03, 10.07, 2.42], "Y88": [0.8, 0.73, 7.61], "Y89": [3.23, 1.21, 10.03], "Y90": [11.41, 1.1, 4.47], "Y101": [3.01, 5.05, 3.66], "Al105": [9.77, 6.82, 0.69]}}]}